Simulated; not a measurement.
{"formula": "BiInTe2", "space_group": "R3m", "property": "phonon spectrum", "method": {"name": "harmonic phonons by finite displacements in r²SCAN+rVV10", "program": "The DFT code for the forces and phonopy 4.13 for the interpolation, with our own scripts for the force constants and sums", "known_error": "In our tests on crystals that r²SCAN makes metals without moments, the entropy at 298 K was typically 2% from the measured one and at worst 13% too low (13 crystals), the highest optical frequency at Γ, without any longitudinal shift, typically 4% and at worst 14% (14), and the zone's boundary wasn't tested."}, "notes": ["The force constants are from frozen waves at 4 distinct wavevectors, on a superlattice that is at least 8 Å across. The softest waves were calculated again with more k-points.", "The electrons are smeared by 0.15 eV, which weakens any anomaly that comes from the Fermi surface.", "On a superlattice under 10 Å across the displacements may be off by 5% or more, since it has few of the long waves on which they rest.", "The sums over the modes are given whether or not the crystal survives to each temperature, and leave out anharmonicity, thermal expansion and the electrons' part.", "The k-points can move a metal's low modes far: in our tests a denser mesh raised one by half in one metal, and made a large imaginary one real in another.", "An instability that the Fermi surface causes between the calculated wavevectors could be missed, as could a weak one to a uniform strain.", "The Debye temperature is that of a Debye spectrum with the same mean frequency, and can lie far from the usual one, which rests on the sound waves.", "The dispersion's lines are in the reciprocal axes of the conventional cell, and run from Γ up to the wave that doubles the primitive cell. A point with * is interpolated, which is least sure for the lowest branches, and can make a real mode imaginary. On a superlattice under 10 Å across, a low mode with * can be off by half or more, as one was in our test of HfVGe.", "Wavevectors q are in the reciprocal axes of the conventional cell.", "The vibrations are calculated without spin–orbit coupling, which can shift them with such heavy atoms."], "caution": "Some of these results are doubtful; see the notes after them.", "values": {"has_imaginary_modes": false, "highest_frequency_cm-1": 135, "optical_frequencies_at_gamma_cm-1": [45, 52, 52, 69, 69, 94, 94, 104, 121], "frequencies_at_zone_boundary_cm-1": {"q = (0, 0, 3/2)": [21, 21, 44, 48, 48, 66, 66, 76, 95, 95, 110, 135], "q = (0, 1/2, 1)": [32, 33, 52, 55, 55, 67, 68, 87, 94, 100, 103, 112], "q = (1/2, 0, 1/2)": [37, 39, 44, 50, 54, 74, 76, 81, 93, 94, 103, 110]}, "dispersion_cm-1": {"(ζ, 0, 0)": {"ζ = 0": [0, 0, 0, 45, 52, 52, 69, 69, 94, 94, 104, 121], "ζ = 3/8*": [37, 39, 47, 50, 54, 73, 75, 81, 90, 95, 100, 107], "ζ = 3/4*": [38, 39, 46, 51, 61, 69, 78, 83, 86, 93, 100, 117], "ζ = 9/8*": [26, 32, 40, 48, 53, 70, 71, 74, 92, 94, 102, 129], "ζ = 3/2": [32, 33, 52, 55, 55, 67, 68, 87, 94, 100, 103, 112]}, "(ζ, ζ, 0)": {"ζ = 0": [0, 0, 0, 45, 52, 52, 69, 69, 94, 94, 104, 121], "ζ = 1/6*": [34, 42, 48, 51, 54, 68, 79, 86, 87, 89, 97, 104], "ζ = 1/4*": [41, 45, 48, 53, 56, 73, 81, 88, 90, 93, 97, 100], "ζ = 1/3*": [43, 46, 48, 57, 60, 74, 83, 87, 91, 95, 97, 99], "ζ = 1/2": [32, 33, 52, 55, 55, 67, 68, 87, 94, 100, 103, 112]}, "(0, 0, ζ)": {"ζ = 0": [0, 0, 0, 45, 52, 52, 69, 69, 94, 94, 104, 121], "ζ = 3/8*": [7, 7, 16, 51, 51, 53, 69, 69, 94, 94, 102, 125], "ζ = 3/4*": [14, 14, 31, 50, 50, 67, 68, 68, 95, 95, 100, 131], "ζ = 9/8*": [19, 19, 40, 48, 48, 67, 67, 75, 95, 95, 106, 135], "ζ = 3/2": [21, 21, 44, 48, 48, 66, 66, 76, 95, 95, 110, 135]}}, "density_of_states": {"bin_width_cm-1": 10, "percent_of_modes": [0, 0, 1, 9, 14, 16, 4, 13, 12, 17, 9, 2, 1, 0]}, "mean_frequency_cm-1": 71, "mean_frequency_by_element_cm-1": {"Bi": 64, "In": 56, "Te": 82}, "debye_temperature_of_the_mean_frequency_K": 137, "widest_gap_cm-1": 0, "zero_point_energy_meV_per_atom": 13.3, "vibrational_free_energy_meV_per_atom": {"50 K": 11, "100 K": 0, "200 K": -37, "298 K": -87, "600 K": -284, "1000 K": -606}, "vibrational_entropy_J_per_K_mol_atoms": {"50 K": 12.9, "100 K": 27.1, "200 K": 43.5, "298 K": 53.3, "600 K": 70.7, "1000 K": 83.4}, "isochoric_heat_capacity_J_per_K_mol_atoms": {"50 K": 17.6, "100 K": 22.7, "200 K": 24.3, "298 K": 24.7, "600 K": 24.9, "1000 K": 24.9}, "isochoric_specific_heat_at_298_K_J_per_g_K": 0.17, "mean_on_site_force_constant_N_per_m": {"Bi": 60, "In": 23, "Te": 54}, "rms_displacement_along_one_axis_at_298_K_Å": {"Bi": 0.118, "In": 0.159, "Te": 0.112}, "rms_displacement_along_one_axis_at_0_K_Å": {"Bi": 0.039, "In": 0.053, "Te": 0.042}, "rms_displacement_by_axis_at_298_K_Å": {"Bi": {"c": 0.122, "perpendicular to c": 0.116}, "In": {"c": 0.162, "perpendicular to c": 0.158}, "Te": {"c": 0.115, "perpendicular to c": 0.111}}}, "structure": {"cell": {"a": 4.412, "c": 24.324}, "sites": [["Bi", "3a", 0, 0, 0], ["In", "3a", 0, 0, 0.1724], ["Te", "3a", 0, 0, 0.4075], ["Te", "3a", 0, 0, 0.5879]], "relaxed_in": "r²SCAN+rVV10", "starting_structure": "a calculated one from the Alexandria database"}, "ground_state": {"method": "r²SCAN+rVV10", "program": "dft", "energy_above_hull_meV_per_atom": 90, "magnetic_order": "none"}, "notes_on_the_results": {"notes": ["The zone's boundary is listed only where a wave doubles the cell. The softest mode there has 48% of its kinetic energy on Bi, 41% on Te and 11% on In, and moves the atoms mostly perpendicular to c. Bi moves furthest.", "The spectrum has no gap wider than 6 cm⁻¹.", "It's calculated as a metal, without LO–TO splitting, so if the real crystal has a gap, the top of each band of modes may be too low.", "The remaining notes are on the crystal's structure and ground state.", "Another structure of this formula, one built by analogy with a form of TlBiTe₂, in space group R-3m, lies 45 meV per atom below the crystal.", "The ground state's bands, in r²SCAN+rVV10, touch or overlap only slightly, and that functional can close a real gap."]}, "run_times": {"this_property": ["r²SCAN+rVV10 single point (4 atoms, 1,568 k-points): 45 s on 4 vCPUs (AMD EPYC).", "r²SCAN+rVV10 single point, 33 runs: from 23 s (4 atoms, 3,200 k-points) to 1.9 min (8 atoms, 1,600 k-points) on 16 vCPUs, summing to 34 min.", "phonopy, phonon spectrum and thermal properties from given force constants (4 atoms): 2 s on 4 vCPUs (AMD EPYC).", "phonopy, phonon density of states from given force constants (4 atoms): 2 s on 4 vCPUs (AMD EPYC).", "phonopy, phonon dispersion from given force constants (4 atoms): 1 s on 4 vCPUs (AMD EPYC).", "Together these used 9.2 vCPU-hours."]}}